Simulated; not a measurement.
{"material": "amorphous Hf₅₈Si₂₉Ti₁₃ oxide", "nominal_atomic_percent": {"Hf": 19.33, "O": 66.67, "Si": 9.67, "Ti": 4.33}, "how_its_cells_were_made": "The learned potential PET-MAD-S 1.6 cooled 6 melts of about 100 atoms (starting temperature 3900 to 4400 K) at 85 to 98 K/ps, with its pressure corrected to DFT's, to 45% of their starting temperature, and then to 300 K in a few ps. VASP, in r²SCAN+rVV10 without spin, then relaxed each glass's atoms and volume at 0 K. Springs kept the hot anions from pairing. So fast a quench leaves more disorder than a real glass has, and the composition may really crystallise or unmix.", "cell": "Number 4 of 6. One cell's values scatter about the glass's.", "atoms_in_the_cell": {"Hf": 19, "O": 66, "Si": 10, "Ti": 4}, "structure": {"method": "A learned potential's quench, last relaxed in r²SCAN+rVV10 by our DFT code.", "cubic_cell_side_angstrom": 10.709, "positions_angstrom": {"Hf": [[6.65, 5.99, 7.65], [4.34, 0.96, 2.08], [2.75, 2.33, 4.53], [0.19, 3.86, 2.67], [5.48, 3.43, 10.08], [9.68, 6.64, 5.94], [8.51, 4.45, 0.08], [6.77, 10.2, 9.09], [2.25, 5.48, 5.78], [8.86, 6.9, 2.52], [6.46, 0.87, 5.07], [6.9, 9.68, 1.95], [3.41, 5.87, 9.32], [3.31, 4.9, 2.25], [1.37, 7.28, 3.19], [7.9, 3.85, 5.46], [4.96, 3.27, 6.81], [3.13, 1.27, 9.47], [3.07, 8.74, 1.03]], "O": [[4.83, 9.62, 1.58], [0.78, 6.75, 5.09], [2.72, 6.72, 1.54], [8.91, 8.85, 1.53], [6.43, 10.18, 6.6], [1.21, 1.58, 5.76], [9.83, 3.35, 1.04], [10.03, 4.73, 9.43], [8.08, 0.78, 8.45], [0.97, 1.89, 2.91], [3.86, 7.73, 9.94], [2.24, 9.35, 5.57], [1.6, 4.11, 1.18], [7.23, 8.2, 9.33], [8.42, 5.36, 7.02], [4.11, 4.65, 0.14], [9.08, 8.49, 5.99], [4.73, 2.28, 8.53], [7.93, 5.13, 2.06], [2.84, 8.69, 3.18], [5.12, 4.77, 8.46], [10.15, 7.24, 8.23], [10.29, 10.6, 4.98], [5.27, 5.11, 2.56], [2.64, 10.03, 10.19], [4.66, 1.85, 5.36], [1.47, 5.87, 9.53], [4.47, 1.83, 0.27], [6.49, 7.51, 6.43], [4.91, 9.17, 4.79], [4.82, 10.44, 9.11], [0.91, 8.47, 1.4], [9.87, 3.5, 4.49], [8.32, 1.51, 4.76], [10.26, 9.18, 10.0], [3.23, 6.11, 7.34], [6.9, 5.76, 9.89], [2.49, 0.04, 1.76], [0.47, 5.27, 7.04], [6.91, 3.44, 3.78], [7.85, 9.63, 3.91], [1.53, 1.68, 0.2], [8.91, 6.58, 0.33], [6.7, 3.4, 1.01], [7.1, 10.6, 0.27], [10.62, 5.93, 2.5], [1.7, 8.38, 8.37], [2.56, 0.25, 7.77], [1.82, 4.1, 3.9], [8.56, 6.01, 4.43], [2.99, 6.18, 4.01], [10.12, 8.27, 3.66], [3.77, 2.77, 2.78], [10.5, 0.13, 1.38], [7.7, 3.24, 9.24], [6.11, 4.82, 6.11], [6.78, 2.42, 6.43], [6.79, 7.64, 1.32], [2.2, 3.16, 9.1], [10.21, 2.21, 9.32], [10.6, 9.97, 7.57], [4.37, 8.61, 7.25], [6.1, 0.65, 3.02], [9.28, 2.61, 6.92], [3.12, 3.66, 6.06], [3.36, 0.4, 3.97]], "Si": [[1.16, 0.94, 1.61], [10.32, 9.31, 0.9], [5.59, 8.82, 6.25], [6.6, 4.25, 2.44], [0.19, 5.77, 8.56], [8.83, 2.2, 8.5], [3.35, 9.57, 4.42], [0.14, 8.73, 8.58], [7.43, 7.18, 10.59], [9.31, 9.34, 4.62]], "Ti": [[0.8, 3.32, 10.2], [1.27, 10.57, 6.52], [9.98, 1.82, 5.33], [3.38, 9.13, 8.67]]}}, "density": {"method": "The volume that VASP's r²SCAN+rVV10 gave after the learned potential's quench.", "known_error": "It was 4% from the measured density (root mean square) in 45 oxide glasses and dense films.", "g_per_cm3": 6.65}, "thermal_conductivity": {"method": "Calculated by the harmonic theory of Allen and Feldman, in r²SCAN+rVV10 without spin, by our plane-wave PAW DFT code. That relaxed the cell's atoms again at its volume, to 0.003 eV/Å, and found its force constants by perturbation theory, at 500 eV and Γ. They were interpolated to 4×4×4 wavevectors, with the long-ranged forces of the Born charges. A mode's diffusivity sums its couplings to the others by the heat flux, and we gave that sum's delta function a Gaussian's standard deviation of 1.3 meV, which is four spacings of the lower half of the modes. The modes have Bose–Einstein statistics, and the structure is frozen at every temperature. Anharmonicity, the long free paths of sound waves, any electrons' heat and a film's interfaces are left out.", "known_error": "It usually reads low, and it failed its check on films. For about 55 bulk oxide glasses at room temperature, it gave a median 0.8 of the measured value, and 0.65 to 1.1 for eight in ten. About a quarter of those were measured as diffusivities, which we multiplied by our own heat capacities. For 19 oxide and nitride films the median was 0.8 too, but that range was 0.5 to 1.6, and it predicted the changes between one laboratory's films no better than assuming none. In–Zn and In–Ga–Zn oxides read 0.45 to 0.75, and no oxide of Hf or Zr could be checked. Other temperatures are nearly unchecked, and the cold values can be much lower still, as Si₃N₄'s was at 100 K.", "at_300_k_w_per_m_k": 0.713, "along_x_y_and_z_at_300_k_w_per_m_k": [0.668, 0.723, 0.749], "by_temperature_w_per_m_k": {"100 K": 0.344, "150 K": 0.48, "200 K": 0.583, "250 K": 0.658, "300 K": 0.713, "400 K": 0.785, "500 K": 0.827, "600 K": 0.853}}, "dielectric_response": {"method": "Perturbation theory in r²SCAN+rVV10 by our DFT code, on a shifted 2×2×2 mesh, with the ions' part from the harmonic modes at Γ. One soft mode can dominate that part in a cell.", "known_error": "These weren't themselves checked against measurements. In 356 oxide cells both constants were a median 2% above those of a method in VASP, whose static constant erred by about 25% against measured oxides. That one was 1.6 to 1.8 times too high for five of nine films with much La or Zr, and only 0.4 to 0.6 of the four highest measured constants, those of Nb₂O₅, SrTa₂O₆, LaLuO₃ and a bismuth borate.", "electronic_dielectric_constant": 3.8, "static_dielectric_constant": 17.0, "mean_born_charges_e": {"Hf": 4.88, "O": -2.23, "Si": 3.64, "Ti": 4.57}}, "run_times": ["r²SCAN+rVV10 relaxation, perturbation theory with a field and Allen–Feldman sums in our DFT code (99 atoms): 525 s on 16 vCPUs (AMD EPYC)."]}